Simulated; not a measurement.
{"formula": "RbNa2BN2", "space_group": "I4/mmm", "property": "refractive index and optical absorption", "method": {"name": "r²SCAN by independent particles, moved to HSE06's gap, without excitons, local fields, phonons or spin–orbit coupling", "program": "dft", "known_error": "In our tests on 54 crystals with direct gaps over 1.2 eV, it missed the refractive index measured below the gap by 3% on average, while Abbe numbers were about a quarter too high, and absorption near the edge was often only half the measured."}, "notes": ["Local fields, which are strong in a molecule or a molecular ion, would lower the index most along its bonds, and can halve the birefringence.", "The onsets share the error of HSE06's gap. In our tests on 150 semiconductors to which it gave 1 to 4 eV, HSE06 missed the measured gap by 0.3 eV on average, and was up to about 1 eV too narrow in ionic ones.", "The remaining notes are on the crystal's structure and ground state.", "The gap in r²SCAN is typically 20 to 30% too narrow, by our tests."], "structure": {"cell": {"a": 4.344, "c": 10.003}, "sites": [["Rb", "2a", 0, 0, 0], ["Na", "4d", 0, 0.5, 0.25], ["B", "2b", 0, 0, 0.5], ["N", "4e", 0, 0, 0.3655]], "relaxed_in": "r²SCAN", "starting_structure": "a calculated one, made by putting other elements into a structure from the Materials Project or the Crystallography Open Database and relaxing it with the learned potential PET-OMat"}, "values": {"refractive_index_at_long_wavelengths": 1.78, "electronic_permittivity": 3.18, "refractive_index_at_589_nm": 1.82, "refractive_index_at_589_nm_by_polarisation": {"across c": 1.76, "along c": 1.95}, "birefringence_at_long_wavelengths": 0.178, "birefringence_at_589_nm": 0.194, "abbe_number": 28, "onset_of_direct_absorption_at_1_per_μm_eV": 4.56, "onset_above_band_gap_eV": 1.37, "onset_of_direct_absorption_at_10_per_μm_eV": 5.54, "direct_absorption_at_589_nm_per_μm": 0, "efficiency_of_an_ideal_solar_cell_0.5_μm_thick_by_direct_absorption_percent": 0.0}, "ground_state": {"method": "r²SCAN", "program": "dft", "energy_above_hull_meV_per_atom": 0, "magnetic_order": "none"}, "notes_on_the_results": {"notes": ["Every transition is moved up by 0.65 eV, which makes the least direct gap 3.69 eV, as in HSE06. The band gap in HSE06 is 3.19 eV, and without phonons nothing is absorbed between the two.", "The transition across r²SCAN's least direct gap, at Γ, is forbidden or nearly so: its Kane energy 2|p|²/m is under 0.01 eV. The first transition at that point whose mean Kane energy is 1 eV or more lies 1.70 eV higher.", "Direct absorption that is under 1 per μm, but can still matter in a thick piece, begins at the least direct gap of 3.69 eV.", "Some polarisation reaches 1 per μm at 4.30 eV, and at 4.61 eV all of them do, a spread of 0.32 eV. By axis, it is first reached at 4.30 eV across c and 4.61 eV along c.", "Up to 11 eV, the mean ε₂, smoothed by 0.1 eV, has peaks of 6.1 at 7.5 eV and 3.2 at 9.3 eV.", "Sunlight (AM1.5G) offers 1.1 mA/cm² above the band gap of 3.19 eV, of which a film 500 nm thick on a mirror, with no reflection at its front, absorbs 0.0 by direct transitions. With only the radiative loss of a perfect absorber with that gap, a film's efficiency would be 0.0%. With so indirect a gap a real film also absorbs with a phonon's help, as silicon does, and could be far more efficient."]}, "run_times": {"this_property": ["HSE06 single point with band energies (6 atoms, 147 k-points, bands at 4 k-points): 5 s on 16 vCPUs (AMD EPYC).", "r²SCAN single point with independent-particle optics (6 atoms, 200 k-points, 100-point k-mesh for the optics, 41 bands, k·p interpolation between the k-points): 20 s on 4 vCPUs (Intel Xeon).", "r²SCAN single point with independent-particle optics (6 atoms, 200 k-points, 1 k-point for the optics, 11 empty bands): 8 s on 4 vCPUs (Intel Xeon).", "Together these used 3.2 vCPU-minutes."]}}